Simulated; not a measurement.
{"formula": "HfMnAs", "space_group": "P2_1/m", "property": "orbital make-up of the electronic states", "method": {"name": "r²SCAN, with Löwdin's projections of the states", "program": "our DFT code", "known_error": "In our tests on 61 crystals, our DFT code and VASP agreed within 0.05 eV on a centre and 1 point on a share nine times in ten, but another choice of orbitals often changes a share by 10 to 60% of itself, and typically moves a centre by 0.1 eV, or by 0.3 for an early metal's d and 0.7 for a metal's p."}, "notes": ["Our DFT code projects the states on free atoms' orbitals, made orthogonal by Löwdin's method, and our own script averages over energy, so counts and shares are approximate.", "A shell's centre is the mean energy of the middle 80% of its filled states, over all its element's atoms, and its marks are the means around their 10% and 90% points. Its count includes its share of the bonds, so a formally empty shell has one too.", "Energies are from the Fermi level, and states are counted down to −12 eV, or −17 for Hf 5d, As 4s and As 4p. A shell may have gaps between its marks, so its centre is a mean and needn't be a level. Weight in a distant band can pull a mark far out, and the centre too.", "Densities of states are of both spins, and are converged to about 5%, except beside narrow peaks and in dips. Those at the Fermi level are averaged over about 0.1 eV, so beside a steep edge they take in its tail.", "The rest of the states lies in shells that aren't named, such as most elements' outer s, or in no orbital, as between the atoms. Most metals' empty p shells aren't projected on, so their neighbours' counts and shares take in part of that weight.", "These states are calculated without spin–orbit coupling, which would split Hf 5d.", "The remaining notes are on the crystal's structure and ground state.", "r²SCAN can give a metal moments that are too large, or that the real one lacks, and can choose the wrong order.", "r²SCAN's large moments on Mn made several metals' volumes over 5% too large in our tests."], "caution": "The crystal's structure or ground state is in some doubt; see the notes after the results.", "values": {"filled_shells": {"Hf 5d": {"electrons_per_atom": 3.3, "centre_eV": -2.98, "lower_mark_eV": -8.3, "upper_mark_eV": -0.6}, "Mn 3d": {"electrons_per_atom": 5.8, "centre_eV": -2.4, "lower_mark_eV": -4.6, "upper_mark_eV": -0.7}, "As 4s": {"electrons_per_atom": 1.5, "centre_eV": -12.77, "lower_mark_eV": -13.5, "upper_mark_eV": -10.1}, "As 4p": {"electrons_per_atom": 3.8, "centre_eV": -4.99, "lower_mark_eV": -6.8, "upper_mark_eV": -2.6}}, "states_at_the_fermi_level_per_eV_per_atom": 0.46, "mean_states_per_eV_per_atom_in_ranges_from_the_fermi_level": {"−1.5 to 0 eV": 0.62, "−0.3 to 0 eV": 0.47, "0 to 0.3 eV": 0.45, "0 to 1.5 eV": 0.56}, "shares_at_the_fermi_level_percent": {"Mn 3d": 45, "Hf 5d": 41, "As 4p": 5, "As 4s": 1, "the rest": 8}, "states_at_the_fermi_level_per_eV_per_atom_of_its_element": {"Hf 5d": 0.56, "Mn 3d": 0.62, "As 4s": 0.01, "As 4p": 0.069}}, "structure": {"cell": {"a": 6.714, "b": 3.676, "c": 11.649, "beta": 89.65}, "sites": [["Hf", "2e", 0.0399, 0.25, 0.2824], ["Hf", "2e", 0.5392, 0.25, 0.3831], ["Hf", "2e", 0.6534, 0.25, 0.0864], ["Mn", "2e", 0.0042, 0.25, 0.9146], ["Mn", "2e", 0.1338, 0.25, 0.5419], ["Mn", "2e", 0.6321, 0.25, 0.7959], ["As", "2e", 0.2465, 0.25, 0.0783], ["As", "2e", 0.2573, 0.25, 0.7482], ["As", "2e", 0.7574, 0.25, 0.5874]], "relaxed_in": "r²SCAN", "starting_structure": "a calculated one from the Open Quantum Materials Database"}, "ground_state": {"method": "r²SCAN", "program": "our DFT code", "energy_above_hull_meV_per_atom": 13, "magnetic_order": "ferrimagnetic"}, "notes_on_the_results": {"notes": ["Within 1.5 eV of the Fermi level the density of states, per eV and atom and averaged over about 0.1 eV, is highest (0.87) at −1.40 eV. Within 1.5 eV of the Fermi level it is lowest (0.42) at +0.25 eV.", "The remaining notes are on the crystal's structure and ground state.", "Another structure of this formula, one built by analogy with a form of HfFeAs, in space group Pnma, lies 8 meV per atom below the crystal."]}, "run_times": {"this_property": ["Our DFT code, r²SCAN single point with density of states (18 atoms, 180 k-points, 1,080-point k-mesh for the density of states, spin-polarised): 14 min on 16 vCPUs (Intel Xeon)."]}}